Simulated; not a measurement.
{"material": "amorphous Si₀.₇La₀.₃O₁.₈₅ on 4H-SiC", "family": "amorphous insulators on GaN and silicon carbide", "design": {"channel": "4H-SiC", "host": "Si", "guest": "La", "share": 0.3, "nitrogen": 0}, "what": "one periodic stack of amorphous Si₀.₇La₀.₃O₁.₈₅ and 4H-SiC(0001), with two interfaces", "formula": "La10C120H24O75Si144", "method": "Quenched from the melt with the learned potential PET-MAD, and partly relaxed in r²SCAN with the channel's inner planes held. The barriers use this stack's line-up, HSE06 edges for the channel, and dielectric-dependent PBE0 edges for the vibrating glass. The channel is two mirrored halves, whose backs are capped with hydrogen and face each other across a gap.", "check_against_measurements": {"summary": "Barriers for holes were compared with 18 photoemission values from three groups, mostly of simple oxides on GaN. A change of insulator within one group's values was 0.63 eV off, against 1.03 eV for predicting no change, but among the metal oxides alone it was hardly better than predicting no change. Barriers for electrons failed the same check (1.6 eV off, no better than no change), and oxynitrides, the interface's own dipole and the other properties are unchecked.", "properties": {"barrier for holes": {"bar": "missed, with an error in a change of 0.63 eV, where 0.5 was allowed and predicting no change gives 1.03", "least_change_taken_as_resolved": "0.65 eV"}}, "failed": {"barrier for electrons": "an error in a change of 1.63 eV, against a bar of 0.50 and 1.60 for predicting no change"}}, "known_limit": "Against 12 measured cases on GaN and SiC, ten of this method's conduction edges were within about 0.8 eV, as often high as low. MgO's was about 3 eV too low, and that of an oxide of Al and Ti 1.5 eV too high. So a change in the barrier for electrons between insulators was no better than predicting none.", "caveats": ["By our own rule, a cell is partly crystallised if its cations' strongest Bragg peak is over half a perfect crystal's. Glassy ones have 0.15 to 0.4 of it, and some lie between.", "The hybrid's gaps of these glasses can miss those of real films by about 2 eV either way. Silica's is 9.9 eV against a measured 8.9 (Afanas'ev and Stesmans, 2000), and MgO's barriers on GaN are 2.3 eV for holes and 0.1 for electrons, against a measured 1.2 and 2.8 (Supardan and colleagues, 2019)."], "against_photoemission": "This very pair wasn't compared. In the check's SiO₂ on 4H-SiC, the insulator's conduction edge over the channel's valence edge is 0.13 eV above one group's measured value, and the barrier for holes is 0.88 eV above one group's measured value. This design may miss by another amount.", "quench_ps": 13.8, "partly_crystallised": false, "strongest_bragg_peak_of_the_cations": 0.204, "barriers_ev": {"electrons": 1.982, "holes": 2.786}, "r2scan_gap_at_one_k_point_ev": 1.625, "largest_force_left_ev_angstrom": 0.054, "structure_from_learned_potential": {"lattice_angstrom": [[9.228, 5.328, 0.0], [-9.228, 5.328, 0.0], [0.0, 0.0, 45.162]], "sites_fractional": [["Si", 0.0018, 0.5003, 0.6057], ["Si", 0.1677, 0.8331, 0.6071], ["Si", 0.0005, 0.0027, 0.6085], ["Si", 0.1699, 0.336, 0.6104], ["Si", 0.3379, 0.6687, 0.6065], ["Si", 0.3418, 0.1675, 0.6077], ["Si", 0.5028, 0.5035, 0.6065], ["Si", 0.67, 0.8356, 0.6054], ["Si", 0.5018, 0.0008, 0.6056], ["Si", 0.6712, 0.3375, 0.6042], ["Si", 0.837, 0.6666, 0.6063], ["Si", 0.8326, 0.1688, 0.6077], ["C", 0.1703, 0.6675, 0.5935], ["C", 0.3338, 0.9994, 0.5926], ["C", 0.1723, 0.1699, 0.5956], ["C", 0.334, 0.4999, 0.5934], ["C", 0.5026, 0.8349, 0.5923], ["C", 0.5022, 0.3367, 0.593], ["C", 0.6704, 0.6683, 0.5927], ["C", 0.8345, 0.0021, 0.5928], ["C", 0.6668, 0.1681, 0.5921], ["C", 0.8378, 0.5028, 0.5908], ["C", 0.002, 0.8353, 0.5937], ["C", 0.004, 0.3337, 0.594], ["Si", 0.1673, 0.6668, 0.5512], ["Si", 0.3329, 0.9999, 0.551], ["Si", 0.1677, 0.1677, 0.5523], ["Si", 0.3325, 0.4991, 0.5514], ["Si", 0.5004, 0.8337, 0.5507], ["Si", 0.4998, 0.3339, 0.551], ["Si", 0.6675, 0.6669, 0.5509], ["Si", 0.8335, 0.0003, 0.5512], ["Si", 0.6669, 0.1667, 0.5507], ["Si", 0.8342, 0.5006, 0.5501], ["Si", 0.0003, 0.8339, 0.5515], ["Si", 0.0011, 0.3331, 0.5517], ["C", 0.1667, 0.5, 0.5372], ["C", 0.3333, 0.8333, 0.5372], ["C", 0.1667, 1.0, 0.5372], ["C", 0.3333, 0.3333, 0.5372], ["C", 0.5, 0.6667, 0.5372], ["C", 0.5, 0.1667, 0.5372], ["C", 0.6667, 0.5, 0.5372], ["C", 0.8333, 0.8333, 0.5372], ["C", 0.6667, 1.0, 0.5372], ["C", 0.8333, 0.3333, 0.5372], ["C", 0.0, 0.6667, 0.5372], ["C", 0.0, 0.1667, 0.5372], ["Si", 0.1667, 0.5, 0.4953], ["Si", 0.3333, 0.8333, 0.4953], ["Si", 0.1667, 1.0, 0.4953], ["Si", 0.3333, 0.3333, 0.4953], ["Si", 0.5, 0.6667, 0.4953], ["Si", 0.5, 0.1667, 0.4953], ["Si", 0.6667, 0.5, 0.4953], ["Si", 0.8333, 0.8333, 0.4953], ["Si", 0.6667, 1.0, 0.4953], ["Si", 0.8333, 0.3333, 0.4953], ["Si", 0.0, 0.6667, 0.4953], ["Si", 0.0, 0.1667, 0.4953], ["C", 0.1667, 0.6667, 0.4813], ["C", 0.3333, 0.0, 0.4813], ["C", 0.1667, 0.1667, 0.4813], ["C", 0.3333, 0.5, 0.4813], ["C", 0.5, 0.8333, 0.4813], ["C", 0.5, 0.3333, 0.4813], ["C", 0.6667, 0.6667, 0.4813], ["C", 0.8333, 0.0, 0.4813], ["C", 0.6667, 0.1667, 0.4813], ["C", 0.8333, 0.5, 0.4813], ["C", 0.0, 0.8333, 0.4813], ["C", 0.0, 0.3333, 0.4813], ["Si", 0.1667, 0.6667, 0.4395], ["Si", 0.3333, 0.0, 0.4395], ["Si", 0.1667, 0.1667, 0.4395], ["Si", 0.3333, 0.5, 0.4395], ["Si", 0.5, 0.8333, 0.4395], ["Si", 0.5, 0.3333, 0.4395], ["Si", 0.6667, 0.6667, 0.4395], ["Si", 0.8333, 0.0, 0.4395], ["Si", 0.6667, 0.1667, 0.4395], ["Si", 0.8333, 0.5, 0.4395], ["Si", 0.0, 0.8333, 0.4395], ["Si", 0.0, 0.3333, 0.4395], ["C", 1.0, 0.5, 0.4257], ["C", 0.1667, 0.8333, 0.4257], ["C", 0.0, 0.0, 0.4257], ["C", 0.1667, 0.3333, 0.4257], ["C", 0.3333, 0.6667, 0.4257], ["C", 0.3333, 0.1667, 0.4257], ["C", 0.5, 0.5, 0.4257], ["C", 0.6667, 0.8333, 0.4257], ["C", 0.5, 1.0, 0.4257], ["C", 0.6667, 0.3333, 0.4257], ["C", 0.8333, 0.6667, 0.4257], ["C", 0.8333, 0.1667, 0.4257], ["Si", 1.0, 0.5, 0.3838], ["Si", 0.1667, 0.8333, 0.3838], ["Si", 0.0, 0.0, 0.3838], ["Si", 0.1667, 0.3333, 0.3838], ["Si", 0.3333, 0.6667, 0.3838], ["Si", 0.3333, 0.1667, 0.3838], ["Si", 0.5, 0.5, 0.3838], ["Si", 0.6667, 0.8333, 0.3838], ["Si", 0.5, 1.0, 0.3838], ["Si", 0.6667, 0.3333, 0.3838], ["Si", 0.8333, 0.6667, 0.3838], ["Si", 0.8333, 0.1667, 0.3838], ["C", 0.1667, 0.6667, 0.3698], ["C", 0.3333, 0.0, 0.3698], ["C", 0.1667, 0.1667, 0.3698], ["C", 0.3333, 0.5, 0.3698], ["C", 0.5, 0.8333, 0.3698], ["C", 0.5, 0.3333, 0.3698], ["C", 0.6667, 0.6667, 0.3698], ["C", 0.8333, 0.0, 0.3698], ["C", 0.6667, 0.1667, 0.3698], ["C", 0.8333, 0.5, 0.3698], ["C", 0.0, 0.8333, 0.3698], ["C", 0.0, 0.3333, 0.3698], ["H", 0.1667, 0.6667, 0.3461], ["H", 0.3333, 0.0, 0.3461], ["H", 0.1667, 0.1667, 0.3461], ["H", 0.3333, 0.5, 0.3461], ["H", 0.5, 0.8333, 0.3461], ["H", 0.5, 0.3333, 0.3461], ["H", 0.6667, 0.6667, 0.3461], ["H", 0.8333, 0.0, 0.3461], ["H", 0.6667, 0.1667, 0.3461], ["H", 0.8333, 0.5, 0.3461], ["H", 0.0, 0.8333, 0.3461], ["H", 0.0, 0.3333, 0.3461], ["Si", 0.9976, 0.5002, 0.0071], ["Si", 0.1621, 0.8363, 0.9988], ["Si", 0.9954, 0.9988, 0.9974], ["Si", 0.165, 0.3339, 0.9983], ["Si", 0.3289, 0.6658, 0.9966], ["Si", 0.3358, 0.1721, 0.9995], ["Si", 0.497, 0.5075, 0.0009], ["Si", 0.6646, 0.8371, 0.0013], ["Si", 0.495, 0.9966, 0.0018], ["Si", 0.6613, 0.3272, 0.0014], ["Si", 0.8237, 0.6648, 0.9984], ["Si", 0.8243, 0.1602, 0.9993], ["C", 0.1647, 0.6682, 0.013], ["C", 0.3304, 0.0017, 0.0136], ["C", 0.1653, 0.1667, 0.0122], ["C", 0.328, 0.5012, 0.0134], ["C", 0.4934, 0.8293, 0.0141], ["C", 0.5002, 0.3386, 0.0141], ["C", 0.6651, 0.6703, 0.0145], ["C", 0.8327, 0.0018, 0.0144], ["C", 0.6629, 0.1635, 0.0151], ["C", 0.829, 0.4991, 0.0129], ["C", 0.9933, 0.8302, 0.0124], ["C", 0.9942, 0.3299, 0.0125], ["Si", 0.1673, 0.6675, 0.0559], ["Si", 0.3326, 0.0007, 0.0556], ["Si", 0.1666, 0.1665, 0.0548], ["Si", 0.3327, 0.5005, 0.0553], ["Si", 0.4985, 0.8319, 0.0558], ["Si", 0.4994, 0.334, 0.0559], ["Si", 0.6669, 0.6681, 0.056], ["Si", 0.8335, 0.0003, 0.0557], ["Si", 0.6658, 0.1654, 0.0564], ["Si", 0.8324, 0.5004, 0.0563], ["Si", 0.9984, 0.8331, 0.0548], ["Si", 0.9989, 0.3318, 0.056], ["C", 0.1667, 0.5, 0.0696], ["C", 0.3333, 0.8333, 0.0696], ["C", 0.1667, 1.0, 0.0696], ["C", 0.3333, 0.3333, 0.0696], ["C", 0.5, 0.6667, 0.0696], ["C", 0.5, 0.1667, 0.0696], ["C", 0.6667, 0.5, 0.0696], ["C", 0.8333, 0.8333, 0.0696], ["C", 0.6667, 1.0, 0.0696], ["C", 0.8333, 0.3333, 0.0696], ["C", 0.0, 0.6667, 0.0696], ["C", 0.0, 0.1667, 0.0696], ["Si", 0.1667, 0.5, 0.1115], ["Si", 0.3333, 0.8333, 0.1115], ["Si", 0.1667, 1.0, 0.1115], ["Si", 0.3333, 0.3333, 0.1115], ["Si", 0.5, 0.6667, 0.1115], ["Si", 0.5, 0.1667, 0.1115], ["Si", 0.6667, 0.5, 0.1115], ["Si", 0.8333, 0.8333, 0.1115], ["Si", 0.6667, 1.0, 0.1115], ["Si", 0.8333, 0.3333, 0.1115], ["Si", 0.0, 0.6667, 0.1115], ["Si", 0.0, 0.1667, 0.1115], ["C", 0.1667, 0.6667, 0.1255], ["C", 0.3333, 0.0, 0.1255], ["C", 0.1667, 0.1667, 0.1255], ["C", 0.3333, 0.5, 0.1255], ["C", 0.5, 0.8333, 0.1255], ["C", 0.5, 0.3333, 0.1255], ["C", 0.6667, 0.6667, 0.1255], ["C", 0.8333, 0.0, 0.1255], ["C", 0.6667, 0.1667, 0.1255], ["C", 0.8333, 0.5, 0.1255], ["C", 0.0, 0.8333, 0.1255], ["C", 0.0, 0.3333, 0.1255], ["Si", 0.1667, 0.6667, 0.1673], ["Si", 0.3333, 0.0, 0.1673], ["Si", 0.1667, 0.1667, 0.1673], ["Si", 0.3333, 0.5, 0.1673], ["Si", 0.5, 0.8333, 0.1673], ["Si", 0.5, 0.3333, 0.1673], ["Si", 0.6667, 0.6667, 0.1673], ["Si", 0.8333, 0.0, 0.1673], ["Si", 0.6667, 0.1667, 0.1673], ["Si", 0.8333, 0.5, 0.1673], ["Si", 0.0, 0.8333, 0.1673], ["Si", 0.0, 0.3333, 0.1673], ["C", 1.0, 0.5, 0.1811], ["C", 0.1667, 0.8333, 0.1811], ["C", 0.0, 0.0, 0.1811], ["C", 0.1667, 0.3333, 0.1811], ["C", 0.3333, 0.6667, 0.1811], ["C", 0.3333, 0.1667, 0.1811], ["C", 0.5, 0.5, 0.1811], ["C", 0.6667, 0.8333, 0.1811], ["C", 0.5, 1.0, 0.1811], ["C", 0.6667, 0.3333, 0.1811], ["C", 0.8333, 0.6667, 0.1811], ["C", 0.8333, 0.1667, 0.1811], ["Si", 1.0, 0.5, 0.223], ["Si", 0.1667, 0.8333, 0.223], ["Si", 0.0, 0.0, 0.223], ["Si", 0.1667, 0.3333, 0.223], ["Si", 0.3333, 0.6667, 0.223], ["Si", 0.3333, 0.1667, 0.223], ["Si", 0.5, 0.5, 0.223], ["Si", 0.6667, 0.8333, 0.223], ["Si", 0.5, 1.0, 0.223], ["Si", 0.6667, 0.3333, 0.223], ["Si", 0.8333, 0.6667, 0.223], ["Si", 0.8333, 0.1667, 0.223], ["C", 0.1667, 0.6667, 0.237], ["C", 0.3333, 0.0, 0.237], ["C", 0.1667, 0.1667, 0.237], ["C", 0.3333, 0.5, 0.237], ["C", 0.5, 0.8333, 0.237], ["C", 0.5, 0.3333, 0.237], ["C", 0.6667, 0.6667, 0.237], ["C", 0.8333, 0.0, 0.237], ["C", 0.6667, 0.1667, 0.237], ["C", 0.8333, 0.5, 0.237], ["C", 0.0, 0.8333, 0.237], ["C", 0.0, 0.3333, 0.237], ["H", 0.1667, 0.6667, 0.2607], ["H", 0.3333, 0.0, 0.2607], ["H", 0.1667, 0.1667, 0.2607], ["H", 0.3333, 0.5, 0.2607], ["H", 0.5, 0.8333, 0.2607], ["H", 0.5, 0.3333, 0.2607], ["H", 0.6667, 0.6667, 0.2607], ["H", 0.8333, 0.0, 0.2607], ["H", 0.6667, 0.1667, 0.2607], ["H", 0.8333, 0.5, 0.2607], ["H", 0.0, 0.8333, 0.2607], ["H", 0.0, 0.3333, 0.2607], ["O", 0.4897, 0.1457, 0.9183], ["O", 0.3666, 0.0079, 0.8693], ["O", 0.8195, 0.5076, 0.8842], ["La", 0.5582, 0.9533, 0.7712], ["Si", 0.68, 0.3261, 0.7038], ["Si", 0.171, 0.8394, 0.6787], ["O", 0.8302, 0.8751, 0.7165], ["O", 0.8084, 0.9922, 0.7694], ["La", 0.3025, 0.8525, 0.9253], ["La", 0.1922, 0.9184, 0.8253], ["Si", 0.9688, 0.8612, 0.72], ["O", 0.3113, 0.9477, 0.7638], ["O", 0.3156, 0.6688, 0.9607], ["O", 0.0776, 0.6906, 0.8612], ["O", 0.0271, 0.7237, 0.7902], ["O", 0.542, 0.3088, 0.8704], ["O", 0.2855, 0.1719, 0.8965], ["O", 0.3637, 0.6731, 0.6428], ["O", 0.7458, 0.3155, 0.8404], ["Si", 0.4022, 0.6052, 0.7179], ["Si", 0.6349, 0.2112, 0.815], ["O", 0.432, 0.4904, 0.7374], ["O", 0.8213, 0.4604, 0.6888], ["La", 0.5453, 0.8481, 0.8553], ["La", 0.0502, 0.2144, 0.7762], ["La", 0.5285, 0.4809, 0.8001], ["O", 0.9395, 0.7099, 0.7372], ["O", 0.6633, 0.8572, 0.9652], ["O", 0.0973, 0.9925, 0.7399], ["O", 0.7943, 0.1363, 0.963], ["O", 0.9929, 0.7892, 0.904], ["O", 0.9918, 0.4131, 0.7605], ["Si", 0.1685, 0.1952, 0.8783], ["Si", 0.649, 0.9905, 0.9494], ["Si", 0.8826, 0.662, 0.7713], ["O", 0.8219, 0.1683, 0.6427], ["O", 0.5603, 0.0367, 0.8196], ["O", 0.7598, 0.7083, 0.7771], ["Si", 0.1843, 0.3428, 0.6839], ["La", 0.8785, 0.9179, 0.9162], ["O", 0.5068, 0.9912, 0.9651], ["O", 0.785, 0.6358, 0.9626], ["O", 0.3199, 0.7038, 0.884], ["O", 0.1695, 0.8254, 0.643], ["O", 0.6126, 0.8095, 0.8031], ["Si", 0.4466, 0.089, 0.6638], ["O", 0.6671, 0.6942, 0.9164], ["O", 0.982, 0.9911, 0.9623], ["O", 0.0645, 0.587, 0.9148], ["Si", 0.4153, 0.3437, 0.7211], ["O", 0.1718, 0.843, 0.9636], ["O", 0.5203, 0.2576, 0.8046], ["O", 0.5061, 0.5284, 0.6429], ["O", 0.5185, 0.6839, 0.6913], ["O", 0.6224, 0.9595, 0.9153], ["O", 0.9891, 0.0057, 0.6435], ["Si", 0.5175, 0.2656, 0.9438], ["O", 0.2614, 0.3243, 0.8554], ["O", 0.2563, 0.403, 0.8001], ["O", 0.2453, 0.5018, 0.7019], ["O", 0.3684, 0.1925, 0.9635], ["Si", 0.7734, 0.8584, 0.7911], ["O", 0.654, 0.3062, 0.9656], ["O", 0.9659, 0.1695, 0.8226], ["Si", 0.6366, 0.5791, 0.9413], ["O", 0.74, 0.2238, 0.7859], ["O", 0.0731, 0.0443, 0.8584], ["O", 0.1566, 0.3445, 0.9632], ["Si", 0.979, 0.6405, 0.893], ["Si", 0.2457, 0.056, 0.7598], ["O", 0.1519, 0.4924, 0.8472], ["O", 0.6509, 0.8163, 0.6425], ["O", 0.1618, 0.7116, 0.6986], ["O", 0.7858, 0.4847, 0.7708], ["Si", 0.4257, 0.1602, 0.8858], ["O", 0.7966, 0.9592, 0.864], ["O", 0.8995, 0.9003, 0.8159], ["O", 0.7355, 0.2741, 0.7322], ["O", 0.3011, 0.7697, 0.828], ["O", 0.689, 0.3598, 0.64], ["O", 0.379, 0.1678, 0.6434], ["O", 0.5691, 0.4166, 0.9269], ["Si", 0.8219, 0.3563, 0.7624], ["O", 0.4959, 0.0001, 0.642], ["O", 0.4359, 0.5861, 0.8382], ["O", 0.0379, 0.2287, 0.6996], ["O", 0.0681, 0.2222, 0.9001], ["La", 0.8451, 0.0272, 0.6774], ["O", 0.6923, 0.5357, 0.8355], ["Si", 0.9269, 0.0264, 0.8407], ["Si", 0.7035, 0.4258, 0.8579], ["La", 0.1589, 0.67, 0.7457], ["O", 0.58, 0.3918, 0.7136], ["O", 0.3561, 0.2154, 0.7453], ["Si", 0.8362, 0.4953, 0.6539], ["O", 0.5852, 0.1811, 0.6852], ["O", 0.8366, 0.642, 0.6428], ["O", 0.3236, 0.9855, 0.6871], ["O", 0.9833, 0.5026, 0.6419], ["O", 0.1781, 0.3499, 0.6473], ["O", 0.4045, 0.7213, 0.7411], ["O", 0.0382, 0.863, 0.6884], ["La", 0.1913, 0.4639, 0.9216], ["Si", 0.2726, 0.4537, 0.8345], ["O", 0.3151, 0.3078, 0.6924], ["Si", 0.2125, 0.6618, 0.855], ["Si", 0.5061, 0.6717, 0.6557], ["O", 0.5035, 0.5362, 0.9653], ["O", 0.1936, 0.0882, 0.7912]]}, "structure_after_r2scan": {"lattice_angstrom": [[9.228, 5.328, 0.0], [-9.228, 5.328, 0.0], [0.0, 0.0, 45.162]], "sites_fractional": [["Si", 0.0017, 0.4994, 0.606], ["Si", 0.1677, 0.8329, 0.607], ["Si", 0.0025, 0.0012, 0.6077], ["Si", 0.1713, 0.3351, 0.6103], ["Si", 0.3389, 0.6682, 0.6067], ["Si", 0.3416, 0.167, 0.6074], ["Si", 0.5035, 0.5027, 0.6062], ["Si", 0.6707, 0.835, 0.6053], ["Si", 0.5021, 0.001, 0.6058], ["Si", 0.6713, 0.3363, 0.6041], ["Si", 0.8369, 0.6659, 0.6061], ["Si", 0.8332, 0.1668, 0.608], ["C", 0.1707, 0.6669, 0.5939], ["C", 0.334, 0.9988, 0.5926], ["C", 0.173, 0.1696, 0.5952], ["C", 0.3345, 0.4995, 0.5934], ["C", 0.5032, 0.8351, 0.5925], ["C", 0.5026, 0.336, 0.5929], ["C", 0.6708, 0.6678, 0.5925], ["C", 0.8357, 0.0013, 0.5929], ["C", 0.6678, 0.1674, 0.5923], ["C", 0.8379, 0.5018, 0.5908], ["C", 0.0023, 0.8338, 0.5933], ["C", 0.0044, 0.3332, 0.5944], ["Si", 0.1675, 0.6665, 0.5514], ["Si", 0.3329, 0.9997, 0.5511], ["Si", 0.168, 0.1677, 0.5522], ["Si", 0.3326, 0.4991, 0.5515], ["Si", 0.5005, 0.8338, 0.5509], ["Si", 0.4998, 0.3339, 0.551], ["Si", 0.6677, 0.6668, 0.5509], ["Si", 0.8335, 0.0001, 0.5513], ["Si", 0.667, 0.1665, 0.5509], ["Si", 0.8343, 0.5004, 0.5502], ["Si", 0.0002, 0.8333, 0.5514], ["Si", 0.0011, 0.333, 0.5519], ["C", 0.1667, 0.5, 0.5372], ["C", 0.3333, 0.8333, 0.5372], ["C", 0.1667, 1.0, 0.5372], ["C", 0.3333, 0.3333, 0.5372], ["C", 0.5, 0.6667, 0.5372], ["C", 0.5, 0.1667, 0.5372], ["C", 0.6667, 0.5, 0.5372], ["C", 0.8333, 0.8333, 0.5372], ["C", 0.6667, 1.0, 0.5372], ["C", 0.8333, 0.3333, 0.5372], ["C", 0.0, 0.6667, 0.5372], ["C", 0.0, 0.1667, 0.5372], ["Si", 0.1667, 0.5, 0.4953], ["Si", 0.3333, 0.8333, 0.4953], ["Si", 0.1667, 1.0, 0.4953], ["Si", 0.3333, 0.3333, 0.4953], ["Si", 0.5, 0.6667, 0.4953], ["Si", 0.5, 0.1667, 0.4953], ["Si", 0.6667, 0.5, 0.4953], ["Si", 0.8333, 0.8333, 0.4953], ["Si", 0.6667, 1.0, 0.4953], ["Si", 0.8333, 0.3333, 0.4953], ["Si", 0.0, 0.6667, 0.4953], ["Si", 0.0, 0.1667, 0.4953], ["C", 0.1667, 0.6667, 0.4813], ["C", 0.3333, 0.0, 0.4813], ["C", 0.1667, 0.1667, 0.4813], ["C", 0.3333, 0.5, 0.4813], ["C", 0.5, 0.8333, 0.4813], ["C", 0.5, 0.3333, 0.4813], ["C", 0.6667, 0.6667, 0.4813], ["C", 0.8333, 0.0, 0.4813], ["C", 0.6667, 0.1667, 0.4813], ["C", 0.8333, 0.5, 0.4813], ["C", 0.0, 0.8333, 0.4813], ["C", 0.0, 0.3333, 0.4813], ["Si", 0.1667, 0.6667, 0.4395], ["Si", 0.3333, 0.0, 0.4395], ["Si", 0.1667, 0.1667, 0.4395], ["Si", 0.3333, 0.5, 0.4395], ["Si", 0.5, 0.8333, 0.4395], ["Si", 0.5, 0.3333, 0.4395], ["Si", 0.6667, 0.6667, 0.4395], ["Si", 0.8333, 0.0, 0.4395], ["Si", 0.6667, 0.1667, 0.4395], ["Si", 0.8333, 0.5, 0.4395], ["Si", 0.0, 0.8333, 0.4395], ["Si", 0.0, 0.3333, 0.4395], ["C", 1.0, 0.5, 0.4257], ["C", 0.1667, 0.8333, 0.4257], ["C", 0.0, 0.0, 0.4257], ["C", 0.1667, 0.3333, 0.4257], ["C", 0.3333, 0.6667, 0.4257], ["C", 0.3333, 0.1667, 0.4257], ["C", 0.5, 0.5, 0.4257], ["C", 0.6667, 0.8333, 0.4257], ["C", 0.5, 1.0, 0.4257], ["C", 0.6667, 0.3333, 0.4257], ["C", 0.8333, 0.6667, 0.4257], ["C", 0.8333, 0.1667, 0.4257], ["Si", 1.0, 0.5, 0.3838], ["Si", 0.1667, 0.8333, 0.3838], ["Si", 0.0, 0.0, 0.3838], ["Si", 0.1667, 0.3333, 0.3838], ["Si", 0.3333, 0.6667, 0.3838], ["Si", 0.3333, 0.1667, 0.3838], ["Si", 0.5, 0.5, 0.3838], ["Si", 0.6667, 0.8333, 0.3838], ["Si", 0.5, 1.0, 0.3838], ["Si", 0.6667, 0.3333, 0.3838], ["Si", 0.8333, 0.6667, 0.3838], ["Si", 0.8333, 0.1667, 0.3838], ["C", 0.1667, 0.6667, 0.3698], ["C", 0.3333, 0.0, 0.3698], ["C", 0.1667, 0.1667, 0.3698], ["C", 0.3333, 0.5, 0.3698], ["C", 0.5, 0.8333, 0.3698], ["C", 0.5, 0.3333, 0.3698], ["C", 0.6667, 0.6667, 0.3698], ["C", 0.8333, 0.0, 0.3698], ["C", 0.6667, 0.1667, 0.3698], ["C", 0.8333, 0.5, 0.3698], ["C", 0.0, 0.8333, 0.3698], ["C", 0.0, 0.3333, 0.3698], ["H", 0.1667, 0.6667, 0.3461], ["H", 0.3333, 0.0, 0.3461], ["H", 0.1667, 0.1667, 0.3461], ["H", 0.3333, 0.5, 0.3461], ["H", 0.5, 0.8333, 0.3461], ["H", 0.5, 0.3333, 0.3461], ["H", 0.6667, 0.6667, 0.3461], ["H", 0.8333, 0.0, 0.3461], ["H", 0.6667, 0.1667, 0.3461], ["H", 0.8333, 0.5, 0.3461], ["H", 0.0, 0.8333, 0.3461], ["H", 0.0, 0.3333, 0.3461], ["Si", 0.9976, 0.4992, 0.0068], ["Si", 0.1615, 0.8345, 0.9989], ["Si", 0.9955, 0.9973, 0.9978], ["Si", 0.1644, 0.3319, 0.9988], ["Si", 0.3284, 0.6638, 0.9971], ["Si", 0.3357, 0.1704, 0.9994], ["Si", 0.4965, 0.5053, 0.0009], ["Si", 0.6643, 0.8353, 0.0013], ["Si", 0.4948, 0.9948, 0.0019], ["Si", 0.6613, 0.3261, 0.0017], ["Si", 0.8232, 0.6631, 0.9985], ["Si", 0.8233, 0.1582, 0.9992], ["C", 0.1644, 0.667, 0.0133], ["C", 0.3304, 0.0004, 0.0136], ["C", 0.1654, 0.1651, 0.0124], ["C", 0.328, 0.4993, 0.0136], ["C", 0.4936, 0.8282, 0.0143], ["C", 0.4998, 0.3372, 0.0143], ["C", 0.6644, 0.6686, 0.0145], ["C", 0.8324, 0.0003, 0.0144], ["C", 0.6623, 0.1623, 0.0151], ["C", 0.8291, 0.4981, 0.013], ["C", 0.9929, 0.8287, 0.0126], ["C", 0.9933, 0.3286, 0.0126], ["Si", 0.1672, 0.6673, 0.0559], ["Si", 0.3326, 0.0004, 0.0555], ["Si", 0.1669, 0.1662, 0.0548], ["Si", 0.3328, 0.5002, 0.0553], ["Si", 0.4985, 0.8315, 0.0557], ["Si", 0.4993, 0.3337, 0.0558], ["Si", 0.6669, 0.668, 0.0559], ["Si", 0.8333, 0.0001, 0.0556], ["Si", 0.6657, 0.165, 0.0562], ["Si", 0.8325, 0.5003, 0.0563], ["Si", 0.9981, 0.8326, 0.0548], ["Si", 0.9986, 0.3315, 0.0559], ["C", 0.1667, 0.5, 0.0696], ["C", 0.3333, 0.8333, 0.0696], ["C", 0.1667, 1.0, 0.0696], ["C", 0.3333, 0.3333, 0.0696], ["C", 0.5, 0.6667, 0.0696], ["C", 0.5, 0.1667, 0.0696], ["C", 0.6667, 0.5, 0.0696], ["C", 0.8333, 0.8333, 0.0696], ["C", 0.6667, 1.0, 0.0696], ["C", 0.8333, 0.3333, 0.0696], ["C", 0.0, 0.6667, 0.0696], ["C", 0.0, 0.1667, 0.0696], ["Si", 0.1667, 0.5, 0.1115], ["Si", 0.3333, 0.8333, 0.1115], ["Si", 0.1667, 1.0, 0.1115], ["Si", 0.3333, 0.3333, 0.1115], ["Si", 0.5, 0.6667, 0.1115], ["Si", 0.5, 0.1667, 0.1115], ["Si", 0.6667, 0.5, 0.1115], ["Si", 0.8333, 0.8333, 0.1115], ["Si", 0.6667, 1.0, 0.1115], ["Si", 0.8333, 0.3333, 0.1115], ["Si", 0.0, 0.6667, 0.1115], ["Si", 0.0, 0.1667, 0.1115], ["C", 0.1667, 0.6667, 0.1255], ["C", 0.3333, 0.0, 0.1255], ["C", 0.1667, 0.1667, 0.1255], ["C", 0.3333, 0.5, 0.1255], ["C", 0.5, 0.8333, 0.1255], ["C", 0.5, 0.3333, 0.1255], ["C", 0.6667, 0.6667, 0.1255], ["C", 0.8333, 0.0, 0.1255], ["C", 0.6667, 0.1667, 0.1255], ["C", 0.8333, 0.5, 0.1255], ["C", 0.0, 0.8333, 0.1255], ["C", 0.0, 0.3333, 0.1255], ["Si", 0.1667, 0.6667, 0.1673], ["Si", 0.3333, 0.0, 0.1673], ["Si", 0.1667, 0.1667, 0.1673], ["Si", 0.3333, 0.5, 0.1673], ["Si", 0.5, 0.8333, 0.1673], ["Si", 0.5, 0.3333, 0.1673], ["Si", 0.6667, 0.6667, 0.1673], ["Si", 0.8333, 0.0, 0.1673], ["Si", 0.6667, 0.1667, 0.1673], ["Si", 0.8333, 0.5, 0.1673], ["Si", 0.0, 0.8333, 0.1673], ["Si", 0.0, 0.3333, 0.1673], ["C", 1.0, 0.5, 0.1811], ["C", 0.1667, 0.8333, 0.1811], ["C", 0.0, 0.0, 0.1811], ["C", 0.1667, 0.3333, 0.1811], ["C", 0.3333, 0.6667, 0.1811], ["C", 0.3333, 0.1667, 0.1811], ["C", 0.5, 0.5, 0.1811], ["C", 0.6667, 0.8333, 0.1811], ["C", 0.5, 1.0, 0.1811], ["C", 0.6667, 0.3333, 0.1811], ["C", 0.8333, 0.6667, 0.1811], ["C", 0.8333, 0.1667, 0.1811], ["Si", 1.0, 0.5, 0.223], ["Si", 0.1667, 0.8333, 0.223], ["Si", 0.0, 0.0, 0.223], ["Si", 0.1667, 0.3333, 0.223], ["Si", 0.3333, 0.6667, 0.223], ["Si", 0.3333, 0.1667, 0.223], ["Si", 0.5, 0.5, 0.223], ["Si", 0.6667, 0.8333, 0.223], ["Si", 0.5, 1.0, 0.223], ["Si", 0.6667, 0.3333, 0.223], ["Si", 0.8333, 0.6667, 0.223], ["Si", 0.8333, 0.1667, 0.223], ["C", 0.1667, 0.6667, 0.237], ["C", 0.3333, 0.0, 0.237], ["C", 0.1667, 0.1667, 0.237], ["C", 0.3333, 0.5, 0.237], ["C", 0.5, 0.8333, 0.237], ["C", 0.5, 0.3333, 0.237], ["C", 0.6667, 0.6667, 0.237], ["C", 0.8333, 0.0, 0.237], ["C", 0.6667, 0.1667, 0.237], ["C", 0.8333, 0.5, 0.237], ["C", 0.0, 0.8333, 0.237], ["C", 0.0, 0.3333, 0.237], ["H", 0.1667, 0.6667, 0.2607], ["H", 0.3333, 0.0, 0.2607], ["H", 0.1667, 0.1667, 0.2607], ["H", 0.3333, 0.5, 0.2607], ["H", 0.5, 0.8333, 0.2607], ["H", 0.5, 0.3333, 0.2607], ["H", 0.6667, 0.6667, 0.2607], ["H", 0.8333, 0.0, 0.2607], ["H", 0.6667, 0.1667, 0.2607], ["H", 0.8333, 0.5, 0.2607], ["H", 0.0, 0.8333, 0.2607], ["H", 0.0, 0.3333, 0.2607], ["O", 0.4999, 0.1416, 0.9198], ["O", 0.3747, 0.9891, 0.8718], ["O", 0.8193, 0.489, 0.8866], ["La", 0.5619, 0.9408, 0.7725], ["Si", 0.6817, 0.3247, 0.7049], ["Si", 0.1692, 0.8411, 0.6784], ["O", 0.8332, 0.8754, 0.7186], ["O", 0.8168, 0.9836, 0.7728], ["La", 0.2995, 0.8411, 0.9261], ["La", 0.1825, 0.8974, 0.8273], ["Si", 0.9691, 0.8564, 0.7216], ["O", 0.3234, 0.9448, 0.7628], ["O", 0.3152, 0.6648, 0.9612], ["O", 0.0752, 0.6697, 0.8629], ["O", 0.0346, 0.7166, 0.7901], ["O", 0.5457, 0.2904, 0.8704], ["O", 0.291, 0.1523, 0.8977], ["O", 0.3676, 0.6729, 0.6431], ["O", 0.7559, 0.3072, 0.8409], ["Si", 0.4078, 0.6021, 0.7178], ["Si", 0.6457, 0.2039, 0.8153], ["O", 0.4338, 0.4887, 0.7384], ["O", 0.8161, 0.4623, 0.6891], ["La", 0.5477, 0.8413, 0.8577], ["La", 0.0567, 0.2041, 0.7784], ["La", 0.5361, 0.4721, 0.8022], ["O", 0.9387, 0.7019, 0.7374], ["O", 0.6632, 0.8536, 0.9651], ["O", 0.0991, 0.981, 0.7423], ["O", 0.7909, 0.1321, 0.9629], ["O", 0.9947, 0.7736, 0.9052], ["O", 0.0007, 0.4043, 0.7607], ["Si", 0.1753, 0.1813, 0.8807], ["Si", 0.6473, 0.9856, 0.9493], ["Si", 0.888, 0.653, 0.7717], ["O", 0.8228, 0.16, 0.6432], ["O", 0.5708, 0.0297, 0.8206], ["O", 0.7668, 0.6988, 0.7793], ["Si", 0.192, 0.3408, 0.6838], ["La", 0.8833, 0.9066, 0.9175], ["O", 0.5057, 0.9861, 0.9652], ["O", 0.7837, 0.6326, 0.9627], ["O", 0.319, 0.6887, 0.8856], ["O", 0.1666, 0.8264, 0.6429], ["O", 0.6151, 0.7952, 0.8048], ["Si", 0.445, 0.0907, 0.6637], ["O", 0.666, 0.6886, 0.9163], ["O", 0.984, 0.9891, 0.9628], ["O", 0.0649, 0.5723, 0.9169], ["Si", 0.416, 0.3397, 0.7232], ["O", 0.1688, 0.8391, 0.9638], ["O", 0.5336, 0.2534, 0.8048], ["O", 0.5086, 0.5275, 0.6428], ["O", 0.5248, 0.6803, 0.6913], ["O", 0.6169, 0.9508, 0.9153], ["O", 0.9968, 0.0011, 0.6428], ["Si", 0.5191, 0.2626, 0.944], ["O", 0.2696, 0.3166, 0.8594], ["O", 0.2648, 0.387, 0.8031], ["O", 0.2512, 0.5006, 0.7015], ["O", 0.3693, 0.1908, 0.9634], ["Si", 0.7778, 0.8468, 0.7937], ["O", 0.6553, 0.3075, 0.9659], ["O", 0.9753, 0.1608, 0.825], ["Si", 0.6352, 0.5739, 0.9413], ["O", 0.7479, 0.2149, 0.7857], ["O", 0.0769, 0.0322, 0.8608], ["O", 0.1548, 0.3387, 0.9638], ["Si", 0.9785, 0.623, 0.8948], ["Si", 0.2502, 0.0469, 0.7614], ["O", 0.1548, 0.4775, 0.8486], ["O", 0.6541, 0.8158, 0.6425], ["O", 0.1605, 0.711, 0.6975], ["O", 0.7957, 0.4762, 0.7713], ["Si", 0.4334, 0.1445, 0.8869], ["O", 0.8008, 0.9536, 0.8664], ["O", 0.9012, 0.8872, 0.8193], ["O", 0.7471, 0.2712, 0.7314], ["O", 0.3007, 0.7574, 0.8298], ["O", 0.6887, 0.3579, 0.64], ["O", 0.3771, 0.1681, 0.6432], ["O", 0.5669, 0.4118, 0.9266], ["Si", 0.8306, 0.3477, 0.7622], ["O", 0.4949, 0.0017, 0.6422], ["O", 0.4398, 0.5771, 0.841], ["O", 0.0465, 0.2256, 0.6994], ["O", 0.0749, 0.2061, 0.9029], ["La", 0.8587, 0.0218, 0.6768], ["O", 0.6996, 0.5255, 0.8376], ["Si", 0.9313, 0.0173, 0.8432], ["Si", 0.7086, 0.4116, 0.8591], ["La", 0.1614, 0.6628, 0.7438], ["O", 0.5816, 0.3833, 0.7186], ["O", 0.3451, 0.2129, 0.7478], ["Si", 0.8337, 0.4945, 0.654], ["O", 0.5815, 0.1844, 0.6855], ["O", 0.8352, 0.6411, 0.6426], ["O", 0.3216, 0.9861, 0.6869], ["O", 0.9803, 0.5002, 0.6422], ["O", 0.1836, 0.3472, 0.6473], ["O", 0.4082, 0.7191, 0.7407], ["O", 0.0367, 0.8636, 0.6893], ["La", 0.1955, 0.4528, 0.9218], ["Si", 0.2792, 0.4412, 0.8371], ["O", 0.3247, 0.3083, 0.6932], ["Si", 0.2134, 0.6464, 0.8564], ["Si", 0.5098, 0.6707, 0.6557], ["O", 0.5023, 0.5319, 0.9652], ["O", 0.1987, 0.0704, 0.7937]]}, "definitions": "The barrier for holes is the channel's valence edge less the insulator's, and that for electrons is the insulator's conduction edge less the channel's. By our own rule, the glass's valence edge passes over one filled level for every 20 anions, which in oxides usually puts it 0.2 to 0.7 eV under the highest, and with nitrogen can put it further. Its conduction edge passes over up to as many empty levels that are spread over fewer than ten atoms.", "run_times": ["r²SCAN and HSE06 on the channel's crystal (8 atoms): 8 s on 16 vCPUs (Intel Xeon).", "melt, quench and vibrations of the glass with PET-MAD, 6 runs (114 atoms): 1,766 to 1,977 s each on 4 vCPUs (AMD EPYC).", "r²SCAN relaxation of the glass in the DFT code, 6 runs (114 atoms): 134 to 541 s each on 16 vCPUs (AMD EPYC, Intel Xeon).", "levels of the glass in the DFT code, once with HSE06 and twice with dielectric-dependent PBE0, 6 runs (114 atoms): 305 to 503 s each on 16 vCPUs (AMD EPYC, Intel Xeon).", "melt and quench of the insulator on the channel with PET-MAD, 10 runs (277 atoms): 1,100 to 1,581 s each on 16 vCPUs (AMD EPYC).", "r²SCAN relaxation of the stack in the DFT code, 10 runs (373 atoms): 198 to 495 s each on 16 vCPUs (AMD EPYC, Intel Xeon)."]}